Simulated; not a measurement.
{"formula": "Hf2ON2", "space_group": "P1", "property": "band gap", "method": {"name": "HSE06, without phonons or spin–orbit coupling, but for the values that name the coupling", "program": "dft", "known_error": "In our tests on 150 semiconductors to which it gave 1 to 4 eV, HSE06 missed the measured gap by 0.3 eV on average, and was up to about 1 eV too narrow in ionic ones."}, "notes": ["The change that spin–orbit coupling makes to the gap is from HSE06 made self-consistent with it.", "Coordinates of k are in the reciprocal axes of the conventional cell."], "caution": "The crystal's structure or ground state is in some doubt; see the notes after the results.", "values": {"band_gap_eV": 3.03, "gap_type": "indirect", "valence_top_at": "zone-boundary point k = (0.5, −0.5, 0.5)", "conduction_bottom_at": "Γ", "least_direct_gap_eV": 3.17, "least_direct_gap_at": "Γ", "band_gap_with_spin_orbit_eV": 3.02, "least_direct_gap_with_spin_orbit_eV": 3.17}, "structure": {"cell": {"a": 8.682, "b": 8.699, "c": 8.715, "alpha": 109.53, "beta": 109.33, "gamma": 109.4}, "sites": [["Hf", "1a", 0, 0, 0], ["Hf", "1a", -0.0002, 0.5111, 0.5013], ["Hf", "1a", 0.0284, 0.7942, 0.2468], ["Hf", "1a", 0.2052, 0.2607, 0.4673], ["Hf", "1a", 0.2461, 0.4825, 0.2152], ["Hf", "1a", 0.2499, 0.9812, 0.7136], ["Hf", "1a", 0.2858, 0.76, 0.0416], ["Hf", "1a", 0.4604, 0.7224, 0.7481], ["Hf", "1a", 0.4809, 0.0028, 0.4947], ["Hf", "1a", 0.4975, 0.5075, 0.9864], ["Hf", "1a", 0.531, 0.2892, 0.2517], ["Hf", "1a", 0.7047, 0.2574, 0.9649], ["Hf", "1a", 0.7442, 0.038, 0.2831], ["Hf", "1a", 0.7493, 0.5411, 0.7844], ["Hf", "1a", 0.7924, 0.7573, 0.5341], ["Hf", "1a", 0.9746, 0.2288, 0.7531], ["O", "1a", 0.2227, 0.7429, 0.7688], ["O", "1a", 0.268, 0.2372, 0.2302], ["O", "1a", 0.5278, 0.5605, 0.2809], ["O", "1a", 0.7193, 0.9547, 0.4807], ["O", "1a", 0.7272, 0.7833, 0.7663], ["O", "1a", 0.7429, 0.2796, 0.7303], ["O", "1a", 0.7745, 0.271, 0.2263], ["O", "1a", 0.9627, 0.2515, 0.0191], ["N", "1a", 0.0025, 0.2791, 0.5441], ["N", "1a", 0.0335, 0.7725, 0.9813], ["N", "1a", 0.037, 0.0208, 0.7711], ["N", "1a", 0.2239, 0.4723, 0.9564], ["N", "1a", 0.2329, 0.5185, 0.4636], ["N", "1a", 0.261, 0.7389, 0.2733], ["N", "1a", 0.2726, 0.0588, 0.5146], ["N", "1a", 0.454, 0.2368, 0.974], ["N", "1a", 0.4671, 0.4638, 0.7256], ["N", "1a", 0.4903, 0.0495, 0.2664], ["N", "1a", 0.5128, 0.9741, 0.738], ["N", "1a", 0.5411, 0.7812, 0.0308], ["N", "1a", 0.7557, 0.496, 0.5317], ["N", "1a", 0.7708, 0.5379, 0.0422], ["N", "1a", 0.9521, 0.0007, 0.2223], ["N", "1a", 0.9842, 0.7344, 0.4539]], "relaxed_in": "r²SCAN", "starting_structure": "a calculated one from the Materials Project"}, "ground_state": {"method": "r²SCAN", "program": "dft", "energy_above_hull_meV_per_atom": 11, "band_gap_eV": 2.29, "band_gap_with_spin_orbit_eV": 2.29, "magnetic_order": "none"}, "notes_on_the_results": {"notes": ["The remaining notes are on the crystal's structure and ground state.", "The crystal lies 11 meV per atom above another structure of this formula, one from the Materials Project in space group P1 too but with its atoms arranged differently."]}, "run_times": {"this_property": ["HSE06 single point with band energies (40 atoms, 3×3×3 k-mesh, bands at 9 k-points): 4.1 min on 32 vCPUs (Intel Xeon).", "HSE06 single point with band energies (40 atoms, 8 k-points, bands at 1 k-point): 36 s on 16 vCPUs (AMD EPYC).", "HSE06+SOC single point with band energies (40 atoms, 8 k-points, bands at 1 k-point): 4.8 min on 32 vCPUs (AMD EPYC).", "Together these used 4.9 vCPU-hours."]}}